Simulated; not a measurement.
{"formula": "TmCoSi", "space_group": "Pnma", "property": "Bader charges", "method": {"name": "r²SCAN, with Bader's analysis of the density", "program": "our DFT code", "known_error": "In our tests on ten compounds of lanthanides with 4f in the core, our DFT code's charge on the lanthanide was 0.03 to 0.08 e higher than VASP's, and no other element's differed by more."}, "notes": ["A Bader charge is not an oxidation state: in a salt it's usually smaller, and in an alloy it also counts how the atoms share the space.", "Our own script averages the atoms' charges, and gives any maximum of the density on a bond between two like atoms of a non-metal or metalloid to those atoms.", "Electrons between the atoms, as in an electride, count as an atom's unless the density has a maximum there.", "The remaining notes are on the crystal's structure and ground state.", "A real form can lie above another if it is made at high pressure or temperature. DFT can also misrank two forms, as r²SCAN puts rutile above anatase, and hcp Co above bcc.", "Tm is calculated as trivalent, with its 4f electrons held in the core, so their moment and levels are left out. Its PAW file is pslibrary's, regenerated with an added f projector that was set by agreement with VASP.", "r²SCAN puts the magnetic metals Cr, Fe and Co too low in energy beside many of their compounds, so one that has been made can seem unstable, most of all where that element is among its competing phases.", "r²SCAN can give a metal moments that are too large, or that the real one lacks, and can choose the wrong order."], "caution": "The crystal's structure or ground state is in some doubt; see the notes after the results.", "structure": {"cell": {"a": 6.755, "b": 4.142, "c": 6.869}, "sites": [["Tm", "4c", 0.0173, 0.25, 0.194], ["Co", "4c", 0.3462, 0.25, 0.9327], ["Si", "4c", 0.1969, 0.25, 0.6035]], "relaxed_in": "r²SCAN", "starting_structure": "a calculated one from the Materials Project"}, "values": {"mean_charges_e": {"Tm": 1.52, "Co": -0.72, "Si": -0.8}, "mean_basin_volumes_Å3": {"Tm": 14.5, "Co": 15.2, "Si": 18.3}}, "ground_state": {"method": "r²SCAN", "program": "our DFT code", "energy_above_hull_meV_per_atom": 9, "magnetic_order_without_4f_moments": "antiferromagnetic"}, "notes_on_the_results": {"notes": ["The remaining notes are on the crystal's structure and ground state.", "The crystal lies 9 meV per atom above another structure of this formula, one built by analogy with a form of TbCoSi, in space group P4/nmm."]}, "run_times": {"this_property": ["Our DFT code, r²SCAN single point with Bader charges (12 atoms, 450 k-points, spin-polarised): 67 s on 16 vCPUs (AMD EPYC)."]}}